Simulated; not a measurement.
{"formula": "Ta5Ga2Sn", "space_group": "Fmmm", "property": "relaxed structure and formation energy", "method": {"name": "r²SCAN", "program": "our DFT code", "known_error": "On alloys and other crystals with few anions or none in our tests, it missed measured formation enthalpies by 0.05 eV per atom and volumes by 1.5% on average. Its competing phases and elements may have used any of our builds. Put on one zero, their energies agreed within 0.13 meV per atom in nine of ten, but about one magnetic run in fifty ended in another state."}, "notes": ["A learned potential took the relaxation's first steps, and DFT finished it. No distortion of lower symmetry was looked for, except any that an order of spins or orbitals brings, so the crystal may be unstable against one.", "The values with spin–orbit coupling rest on a further run, with no atom moved. All the others leave it out. In our tests on six compounds, our DFT code and VASP differed by 0.01 eV per atom on average in the coupling's effect on the formation energy.", "The hull is built from a list of measured and predicted phases of these elements, in the same method. Most of those were relaxed by a learned potential and then loosely by DFT, which in a few left the potential's cell as it was.", "In our tests the cohesive energies of 22 transition metals missed by 0.4 eV per atom on average, and a compound carries its elements' errors in proportion.", "The states at the Fermi level are averaged over about 0.1 eV.", "A label such as Ta1 counts that element's sites, in the structure's order.", "The formation energy is relative to bcc Ta, α-Ga and grey Sn.", "The relaxed crystal is itself among the listed phases, one from the Materials Project.", "r²SCAN puts grey tin, the reference for Sn, about 0.1 eV per atom too far below white tin, the metal (against the real difference in Mehl et al., arXiv:2010.07168). So a metal's formation energy can be about 0.1 eV too high for each Sn atom, as our fit to measured intermetallics also finds, with a wide scatter. That changes its energy above the hull only where elemental Sn is a competing phase."], "structure": {"cell": {"a": 5.15, "b": 14.565, "c": 14.807}, "sites": [["Ta", "8g", 0.2456, 0, 0], ["Ta", "16m", 0, 0.1057, 0.17], ["Ta", "16m", 0, 0.1822, 0.399], ["Ga", "8f", 0.25, 0.25, 0.25], ["Ga", "8h", 0, 0.165, 0], ["Sn", "8i", 0, 0, 0.3302]], "relaxed_in": "r²SCAN", "before_relaxation": {"source": "a calculated one from the Materials Project", "space_group": "Fmmm", "cell": {"a": 5.177, "b": 14.747, "c": 14.894}, "sites": [["Ta", "8g", 0.2446, 0, 0], ["Ta", "16m", 0, 0.107, 0.1704], ["Ta", "16m", 0, 0.181, 0.3983], ["Ga", "8f", 0.25, 0.25, 0.25], ["Ga", "8h", 0, 0.1665, 0], ["Sn", "8i", 0, 0, 0.3299]]}}, "values": {"formation_energy_eV_per_atom": -0.239, "energy_above_hull_meV_per_atom": 16, "cohesive_energy_eV_per_atom": 6.33, "band_gap_eV": 0.0, "states_at_fermi_level_per_eV_per_atom": 0.61, "unenhanced_sommerfeld_coefficient_mJ_per_K2_per_mol_of_atoms": 1.45, "density_g_per_cm3": 13.91, "volume_Å3_per_atom": 17.35, "magnetic_order": "none", "formation_energy_with_spin_orbit_eV_per_atom": -0.252, "band_gap_with_spin_orbit_eV": 0.0, "states_at_fermi_level_with_spin_orbit_per_eV_per_atom": 0.65, "dimensions_of_bonding": 3, "is_polar": false, "nearest_neighbours_Å": {"Ta–Ta": 2.53, "Ga–Ga": 2.58, "Ta–Ga": 2.66, "Ta–Sn": 2.83}, "neighbours": {"Ta1": "10 Ta (2 at 2.53 to 2.62 and 8 at 3.21 to 3.32 Å), 2 Ga at 2.72 Å and 2 Sn at 2.83 Å", "Ta2": "3 Ga (1 at 2.66 and 2 at 2.73 Å), 3 Sn (1 at 2.83 and 2 at 3.00 Å) and 9 Ta at 2.99 to 3.57 Å", "Ta3": "5 Ga (1 at 2.68, 2 at 2.74 and 2 at 2.99 Å), 1 Sn at 2.84 Å and 9 Ta at 2.99 to 3.57 Å", "Ga1": "2 Ga at 2.58 Å and 8 Ta (4 at 2.73 and 4 at 2.74 Å)", "Ga2": "10 Ta at 2.66 to 2.99 Å", "Sn": "10 Ta (4 at 2.83, 2 at 2.84 and 4 at 3.00 Å)"}, "shortest_distances_of_other_pairs_Å": {"Sn–Sn": 3.5}, "lowest_mixture_of_other_formulas": [{"formula": "Ta3Ga2", "space_group": "P4/mbm", "share_of_atoms": 0.625, "formation_energy_eV_per_atom": -0.364, "structure_is_from": "the Materials Project"}, {"formula": "Ta13Sn3", "space_group": "Pmmm", "share_of_atoms": 0.308, "formation_energy_eV_per_atom": -0.091, "structure_is_from": "our own calculations"}, {"formula": "Sn", "share_of_atoms": 0.067}], "energy_above_that_mixture_meV_per_atom": 16}, "measured": ["Measured on Ga2SnTa5 (I4/mcm): band gap 0 eV (a metal, no gap)."], "notes_on_the_results": {"notes": ["Learned potentials relaxed some other structures of this formula and put them higher, and DFT didn't calculate them. The nearest is in space group I4/mcm, and is estimated to lie about 110 meV per atom higher.", "No lower state came from starting with parallel or opposed spins."]}, "run_times": {"relaxation_and_ground_state": ["The learned potential PET-MAD, first guess at the structure, which DFT may not use (16 atoms): 10 s on 4 vCPUs (Intel Xeon).", "Our DFT code, r²SCAN single point, 12 runs (16 atoms): from 15 s to 3.2 min (both of those: 160 k-points, spin-polarised, light settings) on 4 vCPUs, summing to 12 min.", "Our DFT code, r²SCAN relaxation (16 atoms, 160 k-points, 6 steps): 82 s on 4 vCPUs (Intel Xeon Platinum 8259CL).", "Our DFT code, r²SCAN single point with band energies (16 atoms, 160 k-points, bands at 186 k-points): 89 s on 4 vCPUs (Intel Xeon 6975P-C).", "Our DFT code, r²SCAN single point with density of states (16 atoms, 81 k-points, 648-point k-mesh for the density of states): 49 s on 4 vCPUs (Intel Xeon).", "Our DFT code, r²SCAN+SOC single point with density of states (16 atoms, 81 k-points, 648-point k-mesh for the density of states): 5 s on one H100 GPU.", "Together these used 64 vCPU-minutes and 5 s of an H100."]}}